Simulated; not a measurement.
{"formula": "Hf2Ni3Al9", "space_group": "C2/c", "property": "relaxed structure and formation energy", "method": {"name": "r²SCAN", "program": "dft", "known_error": "On alloys and other crystals with few anions or none in our tests, it missed measured formation enthalpies by 0.05 eV per atom and volumes by 1.5% on average. Its competing phases and elements may have used any of our builds. Put on one zero, their energies agreed within 0.13 meV per atom in nine of ten, but about one magnetic run in fifty ended in another state."}, "notes": ["A learned potential took the relaxation's first steps, and DFT finished it. No distortion of lower symmetry was looked for, except any that an order of spins or orbitals brings, so the crystal may be unstable against one.", "The values with spin–orbit coupling rest on a further run, with no atom moved. All the others leave it out.", "The hull is built from a list of measured and predicted phases of these elements, in the same method. Most of those were relaxed by a learned potential and then loosely by DFT, which in a few left the potential's cell as it was.", "In our tests the cohesive energies of 22 transition metals missed by 0.4 eV per atom on average, and a compound carries its elements' errors in proportion.", "The states at the Fermi level are averaged over about 0.1 eV.", "A label such as Ni1 counts that element's sites, in the structure's order.", "The formation energy is relative to hcp Hf, ferromagnetic fcc Ni and fcc Al.", "Our list of phases has no other structure of this formula, so none was compared."], "structure": {"cell": {"a": 12.754, "b": 7.238, "c": 9.921, "beta": 115.85}, "sites": [["Hf", "8f", 0.1744, 0.0825, 0.2479], ["Ni", "4c", 0.25, 0.25, 0], ["Ni", "8f", 0.0858, 0.2436, 0.5031], ["Al", "4e", 0, 0.348, 0.25], ["Al", "8f", 0.0583, 0.073, 0.9221], ["Al", "8f", 0.102, 0.4113, 0.0522], ["Al", "8f", 0.1087, 0.31, 0.7489], ["Al", "8f", 0.2281, 0.4132, 0.4314]], "relaxed_in": "r²SCAN", "before_relaxation": {"source": "a calculated one from the Alexandria database", "space_group": "C2/c", "cell": {"a": 12.828, "b": 7.292, "c": 10.017, "beta": 115.69}, "sites": [["Hf", "8f", 0.1739, 0.0823, 0.2484], ["Ni", "4c", 0.25, 0.25, 0], ["Ni", "8f", 0.0855, 0.2443, 0.5032], ["Al", "4e", 0, 0.3481, 0.25], ["Al", "8f", 0.0584, 0.0732, 0.9225], ["Al", "8f", 0.1032, 0.4115, 0.0553], ["Al", "8f", 0.1089, 0.3094, 0.7493], ["Al", "8f", 0.2279, 0.413, 0.4303]]}}, "values": {"formation_energy_eV_per_atom": -0.502, "energy_above_hull_meV_per_atom": 68, "cohesive_energy_eV_per_atom": 4.72, "band_gap_eV": 0.0, "states_at_fermi_level_per_eV_per_atom": 0.36, "unenhanced_sommerfeld_coefficient_mJ_per_K2_per_mol_of_atoms": 0.84, "density_g_per_cm3": 6.25, "volume_Å3_per_atom": 14.72, "magnetic_order": "none", "formation_energy_with_spin_orbit_eV_per_atom": -0.5, "band_gap_with_spin_orbit_eV": 0.0, "states_at_fermi_level_with_spin_orbit_per_eV_per_atom": 0.36, "dimensions_of_bonding": 3, "is_polar": false, "nearest_neighbours_Å": {"Ni–Al": 2.38, "Hf–Al": 2.85}, "neighbours": {"Hf": "11 Al at 2.85 to 2.96 Å and 6 Ni at 3.22 to 3.40 Å", "Ni1": "8 Al at 2.39 to 2.56 Å and 4 Hf (2 at 3.24 and 2 at 3.30 Å)", "Ni2": "8 Al at 2.38 to 2.58 Å and 2 Hf at 3.22 and 3.23 Å", "Al1": "2 Ni at 2.38 Å (143° apart), 6 Al (2 at 2.71, 2 at 2.82 and 2 at 2.84 Å) and 2 Hf at 2.95 Å", "Al2": "3 Ni (1 at 2.40, 1 at 2.56 and 1 at 2.58 Å), 6 Al at 2.68 to 3.07 Å and 3 Hf (1 at 2.91, 1 at 2.93 and 1 at 2.95 Å)", "Al3": "3 Ni (1 at 2.46, 1 at 2.52 and 1 at 2.54 Å), 8 Al at 2.67 to 3.21 Å and 2 Hf at 2.94 and 2.95 Å", "Al4": "2 Ni at 2.38 and 2.39 Å (137° apart), 8 Al at 2.68 to 3.13 Å and 2 Hf at 2.86 and 2.96 Å [distorted icosahedron]", "Al5": "3 Ni (1 at 2.45, 1 at 2.51 and 1 at 2.54 Å), 5 Al at 2.66 to 2.72 Å and 3 Hf (1 at 2.85, 1 at 2.87 and 1 at 2.90 Å)"}, "lowest_mixture_of_other_formulas": [{"formula": "Ni2Al3", "space_group": "P-3m1", "share_of_atoms": 0.536, "formation_energy_eV_per_atom": -0.64, "structure_is_from": "the Materials Project"}, {"formula": "HfAl2", "space_group": "P6_3/mmc", "share_of_atoms": 0.321, "formation_energy_eV_per_atom": -0.512, "structure_is_from": "the Materials Project"}, {"formula": "HfAl3", "space_group": "I4/mmm", "share_of_atoms": 0.143, "formation_energy_eV_per_atom": -0.439, "structure_is_from": "the Materials Project"}], "energy_above_that_mixture_meV_per_atom": 68}, "notes_on_the_results": {"notes": ["No lower state came from starting with parallel or opposed spins."]}, "run_times": {"relaxation_and_ground_state": ["The learned potential PET-OMat, first guess at the structure, which DFT may not use (28 atoms): 12 s on 4 vCPUs (AMD EPYC).", "r²SCAN single point, 11 runs: from 13 s (28 atoms, 100 k-points, light settings) to 70 s (56 atoms, 50 k-points, spin-polarised, light settings) on 16 vCPUs (Intel Xeon), summing to 6.9 min.", "r²SCAN relaxation (28 atoms, 100 k-points, 5 steps): 29 s on 16 vCPUs (Intel Xeon).", "r²SCAN single point with band energies (28 atoms, 108 k-points, bands at 172 k-points): 55 s on 16 vCPUs (Intel Xeon).", "r²SCAN single point with density of states (28 atoms, 48 k-points, 384-point k-mesh for the density of states): 36 s on 16 vCPUs (Intel Xeon).", "r²SCAN+SOC single point with density of states (28 atoms, 48 k-points, 384-point k-mesh for the density of states): 1.7 min on 16 vCPUs (Intel Xeon).", "Together these used 2.8 vCPU-hours."]}}